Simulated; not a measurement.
{"formula": "Sr2YS3", "space_group": "Fddd", "property": "band gap", "method": {"name": "HSE06, without phonons or spin–orbit coupling", "program": "dft", "known_error": "In our tests HSE06 closed several narrow gaps, of up to 0.3 eV, and an optical one of 0.75 eV. A zero can also be false where the real crystal has a lower symmetry."}, "notes": ["The calculation keeps the crystal's symmetry, so it could miss a gap that needs orbitals or charges to order, or atoms to pair."], "values": {"band_gap_eV": 0.0}, "structure": {"origin_choice": 2, "cell": {"a": 8.25, "b": 11.637, "c": 24.563}, "sites": [["Sr", "16g", 0.125, 0.125, 0.043], ["Sr", "16g", 0.125, 0.125, 0.3733], ["Y", "16g", 0.125, 0.125, 0.5414], ["S", "16e", 0.3929, 0.125, 0.125], ["S", "32h", 0.1162, 0.3669, 0.7116]], "relaxed_in": "r²SCAN+rVV10", "starting_structure": "a calculated one from the Alexandria database"}, "ground_state": {"method": "r²SCAN+rVV10", "program": "dft", "energy_above_hull_meV_per_atom": 35, "band_gap_eV": 0.0, "magnetic_order": "none"}, "run_times": {"this_property": ["HSE06 single point with band energies (24 atoms, 32 k-points, bands at 7 k-points): 47 s on 32 vCPUs (Intel Xeon)."]}}